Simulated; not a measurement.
{"formula": "CaH4I2O10·4H2O", "space_group": "C2/c", "property": "orbital make-up of the electronic states", "method": {"name": "r²SCAN+rVV10, with Löwdin's projections of the states", "program": "our DFT code", "known_error": "In our tests on 61 crystals, our DFT code and VASP agreed within 0.05 eV on a centre and 1 point on a share nine times in ten, but another choice of orbitals often changes a share by 10 to 60% of itself, and typically moves a centre by 0.1 eV, or by 0.3 for an early metal's d and 0.7 for a metal's p."}, "notes": ["Our DFT code projects the states on free atoms' orbitals, made orthogonal by Löwdin's method, and our own script averages over energy, so counts and shares are approximate.", "A shell's centre is the mean energy of the middle 80% of its filled states, over all its element's atoms, and its marks are the means around their 10% and 90% points. Its count includes its share of the bonds, so a formally empty shell has one too.", "What a shell has below the lowest energy that is counted, as in the 2s bands of N, O and F, is left out, so its count can be short.", "Energies are from the valence-band top, and states are counted down to −12 eV. A shell may have gaps between its marks, so its centre is a mean and needn't be a level. Weight in a distant band can pull a mark far out, and the centre too.", "The shares of the highest filled and the lowest empty state are means over any states that are degenerate with them. Those within 0.3 eV can differ, since a flatter band nearby can outweigh that state.", "The rest of the states lies in shells that aren't named, such as most elements' outer s, or in no orbital, as between the atoms. At the lowest empty state it is so large that the named shells are a poor description. Most metals' empty p shells aren't projected on, so their neighbours' counts and shares take in part of that weight.", "The empty d shell of Ca is projected on for the shares, and not for the counts.", "The d shell of Ca is wide enough to take in part of the neighbours' states, so its weight in the filled states can be too high.", "These states are calculated without spin–orbit coupling, which would split I 5p.", "The remaining notes are on the crystal's structure and ground state.", "The gap in r²SCAN+rVV10 is typically 20 to 30% too narrow, by our tests."], "values": {"filled_shells": {"H 1s": {"electrons_per_atom": 0.3, "centre_eV": -6.06, "lower_mark_eV": -7.7, "upper_mark_eV": -3.3}, "I 5p": {"electrons_per_atom": 1.6, "centre_eV": -6.04, "lower_mark_eV": -8.1, "upper_mark_eV": -3.4}, "O 2p": {"electrons_per_atom": 5.0, "centre_eV": -2.43, "lower_mark_eV": -6.6, "upper_mark_eV": -0.3}}, "shares_within_0.3_eV_of_the_valence_band_top_percent": {"O 2p": 98, "the rest": 2}, "shares_within_0.3_eV_of_the_conduction_band_bottom_percent": {"O 2p": 54, "H 1s": 6, "I 5p": 1, "the rest": 39}, "shares_of_the_highest_filled_state_percent": {"O 2p": 98, "the rest": 2}, "shares_of_the_lowest_empty_state_percent": {"O 2p": 49, "H 1s": 7, "I 5p": 1, "the rest": 42}}, "structure": {"cell": {"a": 19.822, "b": 5.484, "c": 11.259, "beta": 120.02}, "sites": [["Ca", "4e", 0, 0.0749, 0.25], ["H", "8f", 0.0325, 0.4163, 0.6547], ["H", "8f", 0.0372, 0.2552, 0.0379], ["H", "8f", 0.0803, 0.2004, 0.6485], ["H", "8f", 0.1194, 0.2665, 0.1721], ["H", "8f", 0.1686, 0.1803, 0.9827], ["H", "8f", 0.2415, 0.0944, 0.8096], ["I", "8f", 0.1784, 0.2636, 0.5218], ["O", "8f", 0.0291, 0.2404, 0.6383], ["O", "8f", 0.064, 0.2687, 0.1386], ["O", "8f", 0.0833, 0.3807, 0.4087], ["O", "8f", 0.1423, 0.0398, 0.9215], ["O", "8f", 0.17, 0.1481, 0.6641], ["O", "8f", 0.2134, 0.3502, 0.3878], ["O", "8f", 0.2096, 0.4158, 0.0972]], "relaxed_in": "r²SCAN+rVV10", "starting_structure": "a measured one from the Crystallography Open Database"}, "ground_state": {"method": "r²SCAN+rVV10", "program": "our DFT code", "energy_above_hull_meV_per_atom": 39, "magnetic_order": "none"}, "run_times": {"this_property": ["Our DFT code, r²SCAN+rVV10 single point with density of states, 2 runs (58 atoms, 5×5×5 k-mesh, 11×11×11 k-mesh for the density of states): 12 to 13 min each on 16 vCPUs (AMD EPYC).", "Of these, the runs added for the analysis of the shells (methods run: r²SCAN+rVV10) used 3.3 vCPU-hours.", "Of these, the runs added for the analysis of the band edges (methods run: r²SCAN+rVV10) used 3.5 vCPU-hours.", "A calculation may also rest on runs that weren't added for it."]}}